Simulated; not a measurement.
{"formula": "CuV2O6", "space_group": "C2/m", "property": "core-level shift in X-ray photoemission", "of": {"line": "Cu 2p", "reference": "copper, in space group 225"}, "method": {"name": "r²SCAN without spin–orbit coupling, with a core electron lifted to the lowest empty level on one atom in a supercell of 54 atoms, and the valence electrons relaxed (ΔSCF). Our own script subtracts the reference crystal's result", "program": "VASP 6.6.1, with our DFT code and pydefect 0.10.1 for a charged supercell's images", "known_error": "Our only tests on magnets were ten lines of Fe, Co, Ni, NiO, Co₃Sn₂S₂, CuBi₂O₄ and VN (to which r²SCAN gives moments), of which divalent Cu's lay 1.9 eV below the measured one with the electron lifted as here, and the others from 0.7 below to 0.4 above, while in ionic oxides without moments most lines were about 1 eV too high."}, "notes": ["Counted from the valence band's top, as the known error's measurements of such crystals are too, a shift tells as much of that top as of the atom's charge. Counted from the Fermi level, as most spectra are, the line would lie higher by up to that top's real distance from the conduction band. The top is r²SCAN's, whose error differs between kinds of state, so a small shift between two crystals with unlike tops may be the functional's.", "A positive shift is a higher binding energy than the reference's. The initial-state part is from the level's depth in the ground state, and the screening part is positive where the hole is screened less well than in the reference. Satellites, vibrations and surfaces are left out.", "The reference was calculated at its measured structure.", "The remaining notes are on the crystal's structure and ground state.", "r²SCAN can choose the wrong magnetic order, or give one to a crystal that really has none."], "caution": "Some of these results are doubtful; see the notes after them.", "structure": {"cell": {"a": 9.199, "b": 3.502, "c": 6.507, "beta": 109.02}, "sites": [["Cu", "2a", 0, 0, 0], ["V", "4i", 0.1986, 0, 0.6646], ["O", "4i", 0.0372, 0, 0.7337], ["O", "4i", 0.3033, 0, 0.4278], ["O", "4i", 0.3464, 0, 0.892]], "relaxed_in": "r²SCAN", "starting_structure": "a calculated one from the Open Quantum Materials Database"}, "values": {"binding_energy_from_the_valence_band_top_eV": 930.58, "binding_energy_shift_eV": -2.12, "initial_state_part_eV": -0.69, "screening_part_eV": -1.43, "counted_from": "the valence band's top", "reference_counted_from": "the Fermi level"}, "ground_state": {"method": "r²SCAN", "program": "our DFT code", "energy_above_hull_meV_per_atom": 8, "magnetic_order": "antiferromagnetic"}, "notes_on_the_results": {"notes": ["Divalent Cu's line probably comes out about 2 eV too low, so even the shift's sign may be wrong.", "The spins were started in the crystal's antiferromagnetic order. The reference, copper, is calculated with no moments allowed, so any shift includes what the moments themselves do. The calculated moment on Cu, if it is real, would split the line into a multiplet. That is left out, since the level is averaged over both spins, so a spectrum's tallest peak may lie elsewhere. The hole changes its atom's valence moment from 0.7 to 0.0 μB. A real line then has satellites, and this is the energy of its best screened part.", "In r²SCAN, whose gaps are usually too narrow, the hole pulls an empty level down to the valence band, and electrons fall into it. That makes the energy less sure than usual. With the core electron taken out, the supercell's charge then spreads through that band, and a point charge's correction for its periodic images doesn't apply. So the energy is a neutral supercell's, in which the core electron stays, and which has no such correction. That stands for photoemission with the lowered level filled, since taking an electron from the valence band's top, far from the hole, costs nothing on this scale. If a real hole pulls such a level down too, its line has satellites, and this is the energy of its best screened part.", "The level's depth is from the crystal's own cell, and the screening part from two runs of the supercell with the same settings, with the hole and without. There the hole's atom is a species of its own, and the others may have softer PAW files. The neutral supercell was run beside a charged one, and is taken since its energy is lower than that one's with the correction. Its valence band's top is placed by a further run of the crystal's own cell, with the other atoms' PAW files.", "The remaining notes are on the crystal's structure and ground state.", "The crystal lies 8 meV per atom above another structure of this formula, one from the Materials Project in space group P-1.", "Without a U, the gap in r²SCAN of a compound with moments on an open d shell can be several times too narrow."]}, "run_times": {"this_property": ["Our DFT code, PBEsol+U DFPT permittivity and Born charges with their ground state (18 atoms, 108 k-points, further k-points of its own for the field's response, spin-polarised): 60 s on 16 vCPUs (Intel Xeon).", "pydefect, image-charge correction: 2 s on 4 vCPUs (Intel Xeon).", "Its runs, timed or not, include those on its reference."]}}